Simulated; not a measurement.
{"formula": "FeCm2SbO7", "space_group": "Imma", "property": "Bader charges", "method": {"name": "r²SCAN+U (U = 2.5 eV on Fe), with Bader's analysis of the density", "program": "our DFT code", "known_error": "In our tests on over 100 crystals, our DFT code's and VASP's mean charges of an element differed by 0.01 e in the median, and by about 0.3 e at most, in perchlorates, where our DFT code's match a calculation with all the electrons."}, "notes": ["A Bader charge is not an oxidation state: in a salt it's usually smaller, and in an alloy it also counts how the atoms share the space.", "Our own script averages the atoms' charges, and gives any maximum of the density on a bond between two like atoms of a non-metal or metalloid to those atoms.", "The values leave out spin–orbit coupling.", "The remaining notes are on the crystal's structure and ground state.", "Nearly all the compounds of Cm from which the hull is built are copies of like elements' compounds, so a missing competing phase is likelier than usual.", "In our tests on oxides, the gap in r²SCAN with a U missed measured ones by 0.5 eV on average, and was about as often too wide as too narrow.", "With spin–orbit coupling a gap in r²SCAN+U is usually too narrow, so it needn't be nearer the real one than the gap without.", "r²SCAN+U can choose the wrong magnetic order, or give one to a crystal that really has none."], "values": {"mean_charges_e": {"Fe": 1.96, "Cm": 2.14, "Sb": 3.06, "O": -1.33}, "mean_basin_volumes_Å3": {"Fe": 8.0, "Cm": 16.7, "Sb": 9.1, "O": 13.0}}, "structure": {"cell": {"a": 7.334, "b": 7.429, "c": 10.406}, "sites": [["Fe", "4c", 0.25, 0.25, 0.25], ["Cm", "4a", 0, 0, 0], ["Cm", "4d", 0.25, 0.25, 0.75], ["Sb", "4b", 0, 0, 0.5], ["O", "4e", 0, 0.25, 0.1671], ["O", "4e", 0, 0.25, 0.5748], ["O", "4e", 0, 0.25, 0.8738], ["O", "16j", 0.1992, 0.0395, 0.3752]], "relaxed_in": "r²SCAN+U (U = 2.5 eV on Fe)", "starting_structure": "a guess, made by putting other elements into another crystal's structure, with its cell estimated from like compounds, by learned potentials and a fit to DFT's volumes"}, "ground_state": {"method": "r²SCAN+U", "program": "our DFT code", "energy_above_hull_meV_per_atom": 1, "magnetic_order": "antiferromagnetic"}, "run_times": {"this_property": ["Our DFT code, r²SCAN+U single point with Bader charges (22 atoms, 5×5×5 k-mesh, spin-polarised): 91 s on 16 vCPUs (Intel Xeon)."]}}